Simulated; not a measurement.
{"formula": "MnSn2F6", "space_group": "C2/c", "property": "electronic permittivity and Born charges", "method": {"name": "HSE06 perturbation theory, with the ions held, on the structure from r²SCAN+U (U = 1.7 eV on Mn), in its magnetic order", "program": "dft", "known_error": "In our tests of HSE06 on 15 magnetic insulators, beside four in which it gave no value or didn't finish, the electronic permittivity was typically 6% from the measured one, and no crystal's mean error was much over 10%, except in two compounds of Eu, whose values were 20 and 51% too high, but no tested crystal was made of layers or chains."}, "notes": ["The indices and the reflectance, at normal incidence, hold well below the gap and above the vibrations, and the polarisability is by Clausius and Mossotti's relation. A single permittivity is a mean over directions, and the single index and the reflectance follow from the mean electronic permittivity. The principal indices are listed lowest first, and the birefringence is their spread.", "Tensors have x along a and y in the plane of a and b, and a Born tensor is that of the atom at its site's listed position, with a row for each direction of the field. An element's sites are numbered in the structure's order.", "The values leave out spin–orbit coupling.", "The remaining notes are on the crystal's structure and ground state.", "In our tests on five chlorides and bromides, the gap in r²SCAN with a U was up to 1.5 eV too narrow. We have tested no fluoride, whose gap may be several eV too narrow.", "r²SCAN+U can choose the wrong magnetic order, or give one to a crystal that really has none."], "caution": "Some of these results are doubtful; see the notes after them.", "values": {"electronic_permittivity": 2.65, "refractive_index": 1.63, "principal_refractive_indices": [1.614, 1.619, 1.653], "birefringence": 0.038, "reflectance_below_the_gap": 0.057, "electronic_polarisability_Å3_per_formula_unit": 13.8, "electronic_permittivity_tensor": [[2.61, 0, 0], [0, 2.73, 0], [0, 0, 2.62]], "born_charges_e": [{"site": "Mn", "mean": 2.36, "tensor": [[2.63, 0, 0.4], [0, 2.15, 0], [0.3, 0, 2.32]]}, {"site": "Sn", "mean": 2.85, "tensor": [[2.37, 0.16, -0.03], [-0.07, 3.16, -0.41], [0.11, -0.5, 3.01]]}, {"site": "F1", "mean": -1.28, "tensor": [[-1.46, 0.55, -0.25], [0.55, -1.21, 0.08], [-0.15, 0, -1.18]]}, {"site": "F2", "mean": -1.37, "tensor": [[-1.09, -0.27, -0.44], [-0.16, -1.47, 0.58], [-0.49, 0.36, -1.55]]}, {"site": "F3", "mean": -1.37, "tensor": [[-1.13, 0.3, 0.51], [0.32, -1.56, -0.91], [0.38, -0.89, -1.44]]}]}, "structure": {"cell": {"a": 10.509, "b": 11.759, "c": 5.676, "beta": 112.1}, "sites": [["Mn", "4e", 0, 0.0775, 0.25], ["Sn", "8f", 0.1916, 0.3747, 0.2275], ["F", "8f", 0.1363, 0.0017, 0.1015], ["F", "8f", 0.1315, 0.2038, 0.4492], ["F", "8f", 0.1266, 0.4468, 0.488]], "relaxed_in": "r²SCAN+U (U = 1.7 eV on Mn)", "starting_structure": "a calculated one from the Alexandria database"}, "ground_state": {"method": "r²SCAN+U", "program": "dft", "energy_above_hull_meV_per_atom": 47, "magnetic_order": "ferromagnetic", "kind_of_order_is_decided_in_this_method": false}, "notes_on_the_results": {"notes": ["The structure's stability wasn't tested in HSE06. In r²SCAN+U a vibration at Γ is imaginary, at 22i cm⁻¹.", "The remaining notes are on the crystal's structure and ground state.", "The magnetic order is undecided, since the lowest states are too close to rank with confidence.", "The gap depends on the order: in r²SCAN+U and on the same k-points, another state, with opposed spins and no net moment, has a gap that is 0.13 eV wider."]}, "run_times": {"this_property": ["HSE06 single point (18 atoms, 12 k-points, spin-polarised): 53 s on 16 vCPUs (Intel Xeon).", "HSE06 DFPT permittivity and Born charges with their ground state (18 atoms, 12 k-points, further k-points of its own for the field's response, spin-polarised): 4.0 min on 32 vCPUs (Intel Xeon).", "Together these used 2.4 vCPU-hours."]}}